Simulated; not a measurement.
{"formula": "Mn5GaSe8", "space_group": "F-43m", "property": "surface energy and work function", "of": {"face": "(1 0 0)", "terminations": ["Ga, with Mn2Se2 at 1.28 Å beneath it as cut", "Mn2Se2, with 2 Se at 0.14 Å beneath it as cut"]}, "method": {"name": "r²SCAN on a slab", "program": "dft", "known_error": "In our r²SCAN tests on four faces of Fe and Ni, work functions were 0.25 to 1.0 eV too low, and Fe's mean surface energy matched measurement; other magnets' are untested."}, "notes": ["The slab was started in the crystal's magnetic order, and no other was tried at the face.", "The surface stress is rough: in our test on one face of a metal, it went from 0.8 to 1.9 N/m with the mesh and the thickness.", "The moments are sizes, for each element's outermost atoms, however deep those lie. Each is within a sphere whose radius is about 0.4 of its atom's shortest bond, so a change in that bond at the face changes the value by that alone.", "The cut breaks 6.9 Mn–Se (2.57 Å) and 3.5 Ga–Se (2.46 Å) bonds per nm², for the two new faces together.", "The slab's two sides differ, so its energy and stress are their means, and any pair of numbers is in the order of the terminations.", "The slab is bare and stoichiometric. A learned potential (PET-OMat) chose its cut and starting positions, from which r²SCAN relaxed it, with its middle held. A reconstruction may have been missed, and no other thickness was tried.", "The remaining notes are on the crystal's structure and ground state.", "Without a U, r²SCAN can turn an insulating sulfide or selenide with moments into a metal, as r²SCAN did GaV₄S₈ in our tests, though most such metals had no gap in HSE06 either.", "r²SCAN can give a metal moments that are too large, or that the real one lacks, and can choose the wrong order.", "r²SCAN's large moments on Mn made several metals' volumes over 5% too large in our tests."], "caution": "Some of these results are doubtful; see the notes after them.", "values": {"mean_surface_energy_J_per_m2": 0.48, "work_function_eV": [5.25, 5.6], "mean_tensile_surface_stress_averaged_over_directions_N_per_m": 1.4, "outer_atoms_move_out_from_slab_middle_A": [{"Ga": -1.51}, {"Mn": -0.11, "Se": 0.2}], "moment_within_spheres_of_topmost_atoms_μB": [{"Mn": {"least": 3.83, "greatest": 4.23}}, {"Mn": 3.84}], "their_moment_within_spheres_in_the_crystal_μB": [{"Mn": 4.02}, {"Mn": 4.02}]}, "structure": {"cell": {"a": 10.745}, "sites": [["Mn", "4a", 0, 0, 0], ["Mn", "16e", 0.6279, 0.6279, 0.6279], ["Ga", "4c", 0.25, 0.25, 0.25], ["Se", "16e", 0.3824, 0.3824, 0.3824], ["Se", "16e", 0.8667, 0.8667, 0.8667]], "relaxed_in": "r²SCAN", "starting_structure": "a calculated one from the Alexandria database", "slab": {"atoms": 28, "thickness_A": 10.7, "surface_cell": {"a": 7.6, "b": 7.6, "gamma": 90.0}}}, "ground_state": {"method": "r²SCAN", "program": "dft", "energy_above_hull_meV_per_atom": 32, "magnetic_order": "ferrimagnetic"}, "notes_on_the_results": {"notes": ["Relaxing forms new Ga–Se bonds of 2.65 Å in place of severed ones.", "It moves Ga atoms by up to 2.0 Å, so the values are of a face that has rearranged, and may no longer end as it was cut.", "Another cut of this face gives 0.47 J/m², as the mean of its two sides.", "The remaining notes are on the crystal's structure and ground state.", "The Mn ions lie on a symmetry axis and, by a rough count from the net moment, may have their d level partly filled, and no run started from a Jahn–Teller distortion that alternates from ion to ion. So r²SCAN could have missed a gap that needs such a distortion, or an order of the orbitals or charges."]}, "run_times": {"this_property": ["The learned potential PET-OMat, first guess at the structure, which DFT may not use (14 atoms): 11 s on 4 vCPUs (AMD EPYC).", "The learned potential PET-OMat, screening and relaxations of candidate slabs, 3 runs (at most 96 atoms): from 98 s (1 face) to 5.7 min (7 faces) on 16 vCPUs, summing to 9.8 min.", "r²SCAN relaxation in a fixed cell, 6 runs (spin-polarised, cell with vacuum): from 70 s (28 atoms, 25 k-points, 7 steps) to 20 min (56 atoms, 15 k-points, 20 steps) on 16 vCPUs, summing to 41 min.", "r²SCAN single point, 11 runs (spin-polarised): from 43 s (28 atoms, 64 k-points, cell with vacuum) to 8.5 min (56 atoms, 40 k-points, cell with vacuum) on 16 vCPUs (AMD EPYC), summing to 40 min.", "Together these used 24 vCPU-hours.", "These runs were for 6 cuts of its faces together."]}}